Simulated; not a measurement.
{"material": "amorphous Si₀.₆Sc₀.₄O₁.₈ on Ge", "family": "amorphous insulators on silicon, germanium and other cubic channels", "design": {"channel": "Ge", "host": "Si", "guest": "Sc", "share": 0.4, "nitrogen": 0}, "what": "one cell of amorphous Si₀.₆Sc₀.₄O₁.₈", "formula": "Sc16O72Si24", "method": "Quenched from the melt with the learned potential PET-MAD, which also gave the vibrations, and relaxed with its cell in r²SCAN (our DFT code). The gap with vibrations is from one snapshot, so its difference from the gap at rest is noisy. A gap is at Γ. It passes over one filled level for every 20 anions, and up to as many empty ones that are spread over fewer than ten atoms. The optical permittivity is from r²SCAN in VASP.", "check_against_measurements": {"summary": "This method failed its check, against internal photoemission from one group on 12 channels and photoemission from seven groups on silicon. Between channels, a change in the insulator's conduction edge over the channel's valence edge was 0.68 eV off (root mean square), where 0.5 was allowed and predicting no change gives 0.70. A change of insulator was 0.69 eV off for electrons, against 0.64, and 0.87 for holes, against 0.92. Without silica, both were about twice as far off as predicting no change. Against internal photoemission, the conduction edges of insulators other than silica lay 0.5 eV too low on silicon, on average, and 0.5 eV too high on germanium. Barriers for holes were 0.7 eV too high on average, and Al₂O₃'s and HfO₂'s on silicon 0.9 to 2.3 eV too high. Nine of the alloy channels weren't compared, SiGe among them. The channel's gap, which the barrier for electrons subtracts, is unchecked, as are the density, the permittivity and the bonds.", "properties": {}}, "caveats": ["By our own rule, a cell is partly crystallised if its cations' strongest Bragg peak is over half a perfect crystal's. Glassy ones have 0.15 to 0.4 of it, and some lie between.", "The hybrid's gaps of these glasses can miss those of real films by about 2 eV either way. Silica's is 9.9 eV against a measured 8.9 (Afanas'ev and Stesmans, 2000)."], "quench_ps": 14.4, "partly_crystallised": false, "density_g_cm3": 2.655, "optical_permittivity_zz": 2.722, "gap_ev": {"r2scan": 4.916, "hse06": 6.346, "dielectric_dependent_pbe0": 8.415, "dielectric_dependent_pbe0_with_vibrations": 8.061}, "cations": {"Sc": {"anions_around": 5.562, "median_bond_angstrom": 2.118}, "Si": {"anions_around": 4.042, "median_bond_angstrom": 1.626}}, "largest_force_left_ev_angstrom": 0.054, "structure_from_learned_potential": {"lattice_angstrom": [[11.671, 0.0, 0.0], [0.0, 11.671, 0.0], [0.0, 0.0, 11.671]], "sites_fractional": [["Si", 0.0049, 0.4988, 0.8714], ["Sc", 0.0463, 0.2126, 0.1436], ["O", 0.3223, 0.3745, 0.3546], ["Si", 0.6814, 0.6073, 0.5817], ["O", 0.0079, 0.6131, 0.7929], ["O", 0.3935, 0.5573, 0.7164], ["Si", 0.3388, 0.1148, 0.7239], ["Si", 0.0538, 0.906, 0.386], ["Si", 0.8886, 0.2967, 0.9165], ["O", 0.6427, 0.977, 0.9195], ["Si", 0.1563, 0.666, 0.3076], ["O", 0.8428, 0.9143, 0.0873], ["O", 0.2417, 0.8917, 0.0065], ["O", 0.5872, 0.565, 0.2863], ["O", 0.3067, 0.1684, 0.3648], ["O", 0.2947, 0.6637, 0.2701], ["O", 0.442, 0.0249, 0.0792], ["O", 0.0213, 0.9006, 0.5176], ["O", 0.4607, 0.7441, 0.1133], ["Si", 0.4226, 0.6252, 0.6028], ["O", 0.7722, 0.9571, 0.5049], ["O", 0.3651, 0.3277, 0.9284], ["O", 0.1563, 0.6492, 0.6284], ["Si", 0.3951, 0.2644, 0.285], ["O", 0.8856, 0.6751, 0.1206], ["Si", 0.1021, 0.7056, 0.7438], ["O", 0.0651, 0.7509, 0.0107], ["O", 0.6318, 0.4273, 0.124], ["O", 0.0334, 0.2409, 0.3111], ["O", 0.206, 0.7316, 0.8351], ["O", 0.7537, 0.8905, 0.7174], ["Si", 0.3555, 0.6592, 0.1399], ["Si", 0.8152, 0.0768, 0.5618], ["Sc", 0.3476, 0.1702, 0.998], ["O", 0.0824, 0.2104, 0.5367], ["O", 0.493, 0.1571, 0.2674], ["Si", 0.1963, 0.7654, 0.9686], ["Si", 0.9373, 0.9688, 0.1687], ["O", 0.7273, 0.5847, 0.9903], ["Sc", 0.5829, 0.2617, 0.6238], ["Sc", 0.7754, 0.0642, 0.0178], ["Si", 0.2846, 0.0285, 0.3468], ["O", 0.5882, 0.3615, 0.7638], ["O", 0.1353, 0.5812, 0.4141], ["O", 0.0851, 0.6187, 0.2006], ["O", 0.1525, 0.0118, 0.4001], ["Sc", 0.1157, 0.2947, 0.7042], ["O", 0.9146, 0.1055, 0.1425], ["O", 0.9453, 0.9374, 0.3052], ["Si", 0.0146, 0.6441, 0.0847], ["Sc", 0.4222, 0.5155, 0.3441], ["O", 0.5771, 0.9138, 0.6115], ["O", 0.1216, 0.7952, 0.3376], ["O", 0.4445, 0.3149, 0.5484], ["Sc", 0.4353, 0.4241, 0.8082], ["Sc", 0.6219, 0.015, 0.7541], ["O", 0.9216, 0.0527, 0.6555], ["Sc", 0.1034, 0.0286, 0.5907], ["Si", 0.9823, 0.2429, 0.4381], ["O", 0.9868, 0.2941, 0.012], ["Sc", 0.2902, 0.2951, 0.5073], ["O", 0.8368, 0.7558, 0.9108], ["O", 0.2804, 0.2387, 0.6884], ["O", 0.0984, 0.1119, 0.7536], ["O", 0.7157, 0.7381, 0.5461], ["O", 0.3977, 0.7591, 0.6055], ["O", 0.186, 0.1177, 0.0652], ["O", 0.9345, 0.2434, 0.7898], ["O", 0.0258, 0.5324, 0.0041], ["O", 0.7041, 0.3189, 0.5278], ["Si", 0.9632, 0.1078, 0.7793], ["Sc", 0.5655, 0.899, 0.0575], ["O", 0.7764, 0.2273, 0.9496], ["O", 0.7495, 0.3994, 0.3229], ["O", 0.4114, 0.5314, 0.1511], ["O", 0.331, 0.0852, 0.8557], ["O", 0.3459, 0.2809, 0.1554], ["Si", 0.1955, 0.9835, 0.1023], ["O", 0.2781, 0.0183, 0.6368], ["Sc", 0.4107, 0.919, 0.5712], ["Sc", 0.5847, 0.6023, 0.0935], ["O", 0.5306, 0.2167, 0.0466], ["Sc", 0.6853, 0.4877, 0.8513], ["O", 0.4771, 0.1059, 0.6892], ["Sc", 0.4672, 0.3781, 0.0605], ["O", 0.1793, 0.4219, 0.5773], ["O", 0.0963, 0.4108, 0.8202], ["O", 0.3753, 0.9534, 0.4147], ["O", 0.6726, 0.7619, 0.0857], ["Si", 0.7867, 0.7072, 0.0267], ["O", 0.0685, 0.9423, 0.1319], ["O", 0.0365, 0.8254, 0.7307], ["Si", 0.7066, 0.8668, 0.5882], ["O", 0.5141, 0.3643, 0.3011], ["O", 0.6477, 0.0371, 0.1418], ["O", 0.7122, 0.1226, 0.6459], ["O", 0.9216, 0.3659, 0.4677], ["Si", 0.6318, 0.4338, 0.2612], ["O", 0.878, 0.1493, 0.4626], ["O", 0.692, 0.5849, 0.7168], ["Sc", 0.8938, 0.8658, 0.811], ["O", 0.9078, 0.0298, 0.8779], ["O", 0.5457, 0.5907, 0.5415], ["Si", 0.7862, 0.4018, 0.4591], ["O", 0.8737, 0.4335, 0.8717], ["O", 0.7689, 0.5315, 0.5061], ["O", 0.2719, 0.9799, 0.2183], ["Si", 0.532, 0.1152, 0.1412], ["O", 0.2645, 0.6666, 0.0382], ["O", 0.525, 0.5027, 0.9375], ["Si", 0.1946, 0.5531, 0.5368], ["O", 0.3331, 0.5717, 0.5014]]}, "structure_after_r2scan": {"lattice_angstrom": [[11.744, 0.033, -0.092], [0.033, 11.703, -0.067], [-0.092, -0.067, 11.582]], "sites_fractional": [["Si", 0.0018, 0.4964, 0.8691], ["Sc", 0.0451, 0.2116, 0.1442], ["O", 0.3288, 0.3752, 0.3576], ["Si", 0.6773, 0.6076, 0.5803], ["O", 0.004, 0.6082, 0.7884], ["O", 0.3967, 0.5586, 0.7187], ["Si", 0.3414, 0.1138, 0.7239], ["Si", 0.0583, 0.9065, 0.3848], ["Si", 0.8867, 0.2957, 0.9151], ["O", 0.6425, 0.9776, 0.9202], ["Si", 0.159, 0.6659, 0.307], ["O", 0.844, 0.9156, 0.083], ["O", 0.2381, 0.893, 0.0014], ["O", 0.5897, 0.5643, 0.2906], ["O", 0.3078, 0.1698, 0.3641], ["O", 0.2968, 0.6641, 0.2724], ["O", 0.4439, 0.0267, 0.081], ["O", 0.0272, 0.9022, 0.5172], ["O", 0.4619, 0.7451, 0.1171], ["Si", 0.4218, 0.6231, 0.603], ["O", 0.7715, 0.9544, 0.5032], ["O", 0.3703, 0.3268, 0.9269], ["O", 0.1527, 0.6462, 0.6268], ["Si", 0.3964, 0.2653, 0.2854], ["O", 0.8871, 0.6798, 0.1205], ["Si", 0.0966, 0.701, 0.7424], ["O", 0.064, 0.7516, 0.0088], ["O", 0.6336, 0.4295, 0.1236], ["O", 0.0295, 0.2392, 0.3136], ["O", 0.2019, 0.7263, 0.8341], ["O", 0.7524, 0.8912, 0.7166], ["Si", 0.3574, 0.6613, 0.1421], ["Si", 0.8146, 0.0745, 0.5609], ["Sc", 0.3485, 0.1718, 0.9991], ["O", 0.0762, 0.207, 0.5395], ["O", 0.494, 0.1583, 0.2709], ["Si", 0.1943, 0.7651, 0.9675], ["Si", 0.9384, 0.9695, 0.1665], ["O", 0.7283, 0.5843, 0.9941], ["Sc", 0.5866, 0.2626, 0.6278], ["Sc", 0.7739, 0.0667, 0.0188], ["Si", 0.2848, 0.0306, 0.3449], ["O", 0.5926, 0.3618, 0.769], ["O", 0.1361, 0.5791, 0.4106], ["O", 0.0876, 0.6203, 0.1978], ["O", 0.1549, 0.0131, 0.3982], ["Sc", 0.115, 0.2916, 0.7034], ["O", 0.9139, 0.1059, 0.1428], ["O", 0.9493, 0.9363, 0.3029], ["Si", 0.014, 0.6462, 0.0828], ["Sc", 0.427, 0.517, 0.3461], ["O", 0.5765, 0.9167, 0.6083], ["O", 0.1266, 0.7954, 0.3382], ["O", 0.4462, 0.3219, 0.5604], ["Sc", 0.4388, 0.4234, 0.8076], ["Sc", 0.623, 0.016, 0.7537], ["O", 0.922, 0.0509, 0.6538], ["Sc", 0.1062, 0.0305, 0.5917], ["Si", 0.9772, 0.2408, 0.4402], ["O", 0.985, 0.2936, 0.0123], ["Sc", 0.2954, 0.2977, 0.5106], ["O", 0.8324, 0.7516, 0.9075], ["O", 0.2782, 0.2342, 0.686], ["O", 0.0975, 0.1105, 0.7564], ["O", 0.7081, 0.7379, 0.5433], ["O", 0.3992, 0.7572, 0.6039], ["O", 0.185, 0.1198, 0.0619], ["O", 0.9318, 0.2411, 0.7885], ["O", 0.0226, 0.5336, 0.0022], ["O", 0.7035, 0.3219, 0.5316], ["Si", 0.9627, 0.1062, 0.7794], ["Sc", 0.5669, 0.9006, 0.0587], ["O", 0.7756, 0.2275, 0.9484], ["O", 0.7495, 0.3953, 0.3246], ["O", 0.4137, 0.5338, 0.1523], ["O", 0.3333, 0.0842, 0.856], ["O", 0.3466, 0.2818, 0.1548], ["Si", 0.194, 0.9861, 0.0977], ["O", 0.2812, 0.0163, 0.6361], ["Sc", 0.4105, 0.9164, 0.5683], ["Sc", 0.5857, 0.6036, 0.0931], ["O", 0.5333, 0.2174, 0.0512], ["Sc", 0.6854, 0.4898, 0.8516], ["O", 0.4787, 0.109, 0.691], ["Sc", 0.4694, 0.379, 0.0628], ["O", 0.1795, 0.4199, 0.5761], ["O", 0.0934, 0.4075, 0.8205], ["O", 0.3768, 0.955, 0.4113], ["O", 0.6726, 0.7638, 0.084], ["Si", 0.7862, 0.7084, 0.0264], ["O", 0.0684, 0.9461, 0.1282], ["O", 0.0299, 0.8202, 0.7313], ["Si", 0.7044, 0.8669, 0.586], ["O", 0.5158, 0.3657, 0.2972], ["O", 0.6492, 0.0375, 0.145], ["O", 0.713, 0.1214, 0.6453], ["O", 0.9195, 0.3645, 0.4738], ["Si", 0.6336, 0.434, 0.2617], ["O", 0.873, 0.1485, 0.4614], ["O", 0.6871, 0.5879, 0.7167], ["Sc", 0.8923, 0.8646, 0.8143], ["O", 0.9074, 0.0304, 0.878], ["O", 0.5422, 0.5873, 0.538], ["Si", 0.7853, 0.4018, 0.4623], ["O", 0.8719, 0.4316, 0.8694], ["O", 0.7671, 0.5323, 0.5071], ["O", 0.2715, 0.9827, 0.2145], ["Si", 0.5341, 0.1159, 0.1446], ["O", 0.2649, 0.6703, 0.0403], ["O", 0.5253, 0.5046, 0.9391], ["Si", 0.1934, 0.5504, 0.5354], ["O", 0.3311, 0.5684, 0.503]]}, "run_times": ["r²SCAN and HSE06 on the channel's crystal in our DFT code (8 atoms): 44 s on 16 vCPUs (Intel Xeon).", "melt, quench and vibrations of the glass with PET-MAD, 6 runs (112 atoms): 978 to 3,005 s each on 4 vCPUs (AMD EPYC, Intel Xeon).", "r²SCAN relaxation of the glass in our DFT code, 6 runs (112 atoms): 117 to 459 s each on 16 vCPUs (AMD EPYC).", "levels of the glass in our DFT code, once with HSE06 and twice with dielectric-dependent PBE0, 6 runs (112 atoms): 226 to 379 s each on 16 vCPUs (AMD EPYC, Intel Xeon).", "melt and quench of the insulator on the channel with PET-MAD, 10 runs (244 atoms): 617 to 1,587 s each on 16 vCPUs (AMD EPYC, Intel Xeon).", "r²SCAN relaxation of the stack in our DFT code, 10 runs (244 atoms): 232 to 1,167 s each on 16 vCPUs (AMD EPYC, Intel Xeon)."]}